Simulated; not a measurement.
{"formula": "Ca3Al2N4", "space_group": "P2_1/c", "property": "spin–orbit splittings at the band edges", "method": {"name": "r²SCAN with spin–orbit coupling", "program": "dft", "known_error": "In our tests on 11 semiconductors with no atom heavier than tellurium, r²SCAN's split-off energies were typically 5% under the measured ones (in Carrier and Wei, arXiv:cond-mat/0403409), while its gaps are usually too narrow, and its spin splittings have had only one test against measurement (Sakano et al., arXiv:1205.3005)."}, "notes": ["The bands, and so the gap, were made self-consistent with spin–orbit coupling, with no atom moved.", "The crystal has an inversion, which with time reversal keeps every level twofold, so no band's spins are split.", "Coordinates of k are in the reciprocal axes of the conventional cell.", "The remaining notes are on the crystal's structure and ground state.", "The gap in r²SCAN is typically 20 to 30% too narrow, by our tests."], "values": {"r²SCAN_gap_without_the_coupling_eV": 2.85, "r²SCAN_gap_with_the_coupling_eV": 2.85, "valence_top_at": "near k = (0.08, 0.33, 0.08)", "conduction_bottom_at": "Γ", "valence_spin_splitting_meV": 0, "valence_spin_splitting_coefficient_α_eV_Å": 0, "conduction_spin_splitting_meV": 0, "conduction_spin_splitting_coefficient_α_eV_Å": 0}, "structure": {"cell": {"a": 9.542, "b": 5.779, "c": 9.525, "beta": 111.7}, "sites": [["Ca", "4e", 0.0345, 0.1532, 0.1709], ["Ca", "4e", 0.3173, 0.6199, 0.8994], ["Ca", "4e", 0.4493, 0.0954, 0.8154], ["Al", "4e", 0.1192, 0.6107, 0.1086], ["Al", "4e", 0.2414, 0.1428, 0.9886], ["N", "4e", 0.1011, 0.1017, 0.4482], ["N", "4e", 0.1994, 0.011, 0.7981], ["N", "4e", 0.2032, 0.5983, 0.6056], ["N", "4e", 0.4384, 0.2383, 0.5632]], "relaxed_in": "r²SCAN", "starting_structure": "a measured one from the Crystallography Open Database"}, "ground_state": {"method": "r²SCAN", "program": "dft", "energy_above_hull_meV_per_atom": 0, "magnetic_order": "none"}, "notes_on_the_results": {"notes": ["Without the coupling, neither edge is a threefold level that lies clear of the other bands, so no split-off energy is given."]}, "run_times": {"this_property": ["r²SCAN+SOC single point with band energies (36 atoms, 24 k-points, with a search for the band edges over many further k-points): 29 s on 16 vCPUs (AMD EPYC)."]}}